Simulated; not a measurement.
{"formula": "Ag2GeS3", "space_group": "Cmc2_1", "property": "each d shell's own U and V, and the gap and moments with them", "method": {"name": "linear response for U and V, starting from the crystal as relaxed in r²SCAN", "program": "dft", "settings": {"element": "Ag"}, "run_in": "PBEsol+U+V", "as_run": ["Linear response in the DFT code, in PBEsol, gives this crystal no U. Ag has a full d shell, with every orbital at least 98% filled, and a full shell barely responds to a shift of its levels, so that a U from it would mean nothing."], "in_general": "U, the repulsion within a d shell, and V, that with the ligands' p shells, come from their occupations' response to shifted levels, self-consistently in PBEsol, on the ground state's structure and magnetic order. A U belongs to its functional and orbitals, here the 2+ ions'. Gaps missed measured ones by 0.7 eV on average. A 3d oxide's valence top can be falsely O p, as in LiCoO₂. The DFT code calculates the states, their responses and each U and V. Our own scripts take means, gaps and orbitals' shares from its outputs, and the middle of any V that it gives only as a range."}, "structure": {"cell": {"a": 11.814, "b": 7.04, "c": 6.451}, "sites": [["Ag", "8b", 0.1549, 0.1475, 0], ["Ge", "4a", 0, 0.3407, 0.4713], ["S", "4a", 0, 0.3592, 0.8348], ["S", "8b", 0.1565, 0.1956, 0.3889]], "relaxed_in": "r²SCAN", "starting_structure": "a calculated one from the Materials Project"}, "values": {"mean_U_by_linear_response_in_eV": null, "mean_V_to_the_ligands_by_linear_response_in_eV": null, "band_gap_by_PBEsol+U+V_in_eV": null, "largest_moment_of_an_atom_by_PBEsol+U+V_in_μB": null, "d_share_of_the_valence-band_top_by_PBEsol+U+V_in_%": null}, "notes_on_the_results": {"notes": ["Linear response in the DFT code, in PBEsol, gives this crystal no U. Ag has a full d shell, with every orbital at least 98% filled, and a full shell barely responds to a shift of its levels, so that a U from it would mean nothing."]}, "run_times": {"this_calculation": ["PBEsol+U+V ground state (12 atoms, 2×2×2 k-mesh): 2 s on 16 vCPUs (Intel Xeon)."]}}